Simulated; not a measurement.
{"formula": "Sr2ScAlTe5", "space_group": "Cmc2_1", "property": "effective masses", "method": {"name": "r²SCAN+rVV10 without spin–orbit coupling or phonons, as the bare bands' conductivity masses, averaged over each edge's carriers at 300 K", "program": "The DFT code and BoltzTraP2 26.3.1", "known_error": "In our tests against HSE06 with spin–orbit coupling, r²SCAN's mean masses were 8% off for the electrons of 12 semiconductors and 13% off for the holes of nine, which were mostly too light."}, "notes": ["A carrier's mass is the harmonic mean over directions.", "The distance to the next band is the least at one k-point, among the states within 0.1 eV of the edge.", "Spin–orbit coupling on its heavy atoms can change the masses markedly.", "Coordinates of k are in the reciprocal axes of the conventional cell.", "The remaining notes are on the crystal's structure and ground state.", "The gap in r²SCAN+rVV10 is typically 20 to 30% too narrow, by our tests.", "With spin–orbit coupling a gap in r²SCAN+rVV10 is usually too narrow, so it needn't be nearer the real one than the gap without."], "structure": {"cell": {"a": 4.298, "b": 19.541, "c": 13.684}, "sites": [["Sr", "4a", 0, 0.1199, 0], ["Sr", "4a", 0, 0.127, 0.3622], ["Sc", "4a", 0, 0.2069, 0.6571], ["Al", "4a", 0, 0.4366, 0.2521], ["Te", "4a", 0, 0.0487, 0.6401], ["Te", "4a", 0, 0.2923, 0.0147], ["Te", "4a", 0, 0.308, 0.3111], ["Te", "4a", 0, 0.3523, 0.6787], ["Te", "4a", 0, 0.5008, 0.4148]], "relaxed_in": "r²SCAN+rVV10", "starting_structure": "a calculated one from the Alexandria database"}, "values": {"electron_mass_mₑ": 0.59, "electron_masses_by_direction_mₑ": {"along a": 0.27, "along c": 0.9, "along b": 3.0}, "electron_density_of_states_mass_mₑ": 0.78, "effective_density_of_conduction_states_at_300_K_per_cm3": 1.7e+19, "conduction_bottom_at": "zone-boundary point k = (0, 1, 0)", "distance_to_the_next_conduction_band_eV": 0.15, "hole_mass_mₑ": 0.91, "hole_masses_by_direction_mₑ": {"along b": 0.83, "along a": 0.91, "along c": 1.0}, "hole_density_of_states_mass_mₑ": 1.0, "effective_density_of_valence_states_at_300_K_per_cm3": 2.6e+19, "valence_top_at": "Γ", "distance_to_the_next_valence_band_eV": 0.0}, "ground_state": {"method": "r²SCAN+rVV10", "program": "dft", "energy_above_hull_meV_per_atom": 16, "magnetic_order": "none"}, "run_times": {"this_property": ["r²SCAN+rVV10 single point with band energies, 6 runs (18 atoms, 20 k-points): from 18 s (bands at 28 k-points) to 2.5 min (bands at 320 k-points) on 16 vCPUs (AMD EPYC), summing to 8.5 min.", "BoltzTraP2, band interpolation and Boltzmann transport (18 atoms, 9 bands, 469 irreducible k-points): 11 s on 4 vCPUs (AMD EPYC).", "Together these used 2.3 vCPU-hours."]}}